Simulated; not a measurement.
{"formula": "CsNa2BO3", "space_group": "Pmmn", "property": "Seebeck coefficient against doping and temperature", "of": {"carriers": "holes"}, "method": {"name": "Boltzmann equation at a constant relaxation time, on HSE06's bands with spin–orbit coupling, as our own script fitted them to its levels and r²SCAN's", "program": "The DFT code and BoltzTraP2 26.3.1", "known_error": "In our only tests with gaps over 1 eV in r²SCAN, on three oxides and TiCoSb, whose gaps reach 2.2 eV, it fell short of all 14 measured coefficients, typically by a third."}, "notes": ["BoltzTraP2 interpolated the bands from 171 k-points that symmetry leaves distinct, and misses further points near the edges by about 1 meV.", "Each mass is that of one parabolic band with as many holes and the same conductivity or Seebeck coefficient.", "While one sign of carrier conducts, the coefficient depends on how the relaxation time changes with energy, and not on its length. The second set of values has scattering in proportion to the density of states, which in doped crystals missed measurements by more, nearly always falling short, and sometimes had the wrong sign.", "Doping only moves the Fermi level in the static crystal's bands, which is crude at 10²¹ per cm³. Phonon drag and polarons are left out, and whether the crystal can be so doped or so heated isn't calculated.", "The remaining notes are on the crystal's structure and ground state.", "The gap in r²SCAN is typically 20 to 30% too narrow, by our tests."], "caution": "Some of these results are doubtful; see the notes after them.", "structure": {"origin_choice": 2, "cell": {"a": 5.791, "b": 6.227, "c": 5.576}, "sites": [["Cs", "2a", 0.25, 0.25, 0.13], ["Na", "4e", 0.25, 0.5184, 0.6398], ["B", "2b", 0.25, 0.75, 0.2194], ["O", "2b", 0.25, 0.75, 0.9719], ["O", "4f", 0.544, 0.25, 0.6497]], "relaxed_in": "r²SCAN", "starting_structure": "a measured one from the Crystallography Open Database"}, "values": {"net_doping_per_cm3": [1e+18, 1e+19, 1e+20, 1e+21], "seebeck_coefficient_microvolt_per_K": {"300 K": [732, 534, 338, 159], "600 K": [805, 606, 408, 211], "900 K": [827, 628, 430, 230]}, "seebeck_coefficient_with_scattering_by_density_of_states_microvolt_per_K": {"300 K": [658, 460, 268, 114], "600 K": [769, 571, 374, 189], "900 K": [810, 611, 413, 218]}, "seebeck_coefficient_by_axis_microvolt_per_K": {"a": {"300 K": [741, 543, 347, 165], "600 K": [810, 612, 413, 216], "900 K": [830, 631, 433, 232]}, "b": {"300 K": [698, 499, 303, 115], "600 K": [750, 552, 353, 152], "900 K": [773, 574, 376, 173]}, "c": {"300 K": [661, 463, 266, 83], "600 K": [744, 546, 349, 160], "900 K": [797, 598, 401, 209]}}, "conductivity_over_relaxation_time_1e18_per_ohm_m_s": {"300 K": [0.0084, 0.084, 0.84, 8.0], "600 K": [0.0073, 0.073, 0.73, 7.0], "900 K": [0.0063, 0.063, 0.62, 6.0]}, "conductivity_over_relaxation_time_by_axis_1e18_per_ohm_m_s": {"a": {"300 K": [0.022, 0.22, 2.2, 22], "600 K": [0.02, 0.2, 2.0, 20], "900 K": [0.018, 0.18, 1.8, 17]}, "b": {"300 K": [0.0014, 0.014, 0.14, 1.1], "600 K": [0.00085, 0.0084, 0.083, 0.71], "900 K": [0.00056, 0.0056, 0.055, 0.48]}, "c": {"300 K": [0.002, 0.02, 0.19, 1.2], "600 K": [0.001, 0.01, 0.097, 0.78], "900 K": [0.00069, 0.0069, 0.068, 0.6]}}, "fermi_level_below_the_valence_band_top_eV": {"300 K": [-0.15, -0.09, -0.03, 0.05], "600 K": [-0.36, -0.24, -0.12, 0.01], "900 K": [-0.59, -0.41, -0.23, -0.04]}, "conductivity_mass_in_electron_masses": {"300 K": [3.4, 3.4, 3.4, 3.5], "600 K": [3.8, 3.8, 3.9, 4.0], "900 K": [4.5, 4.5, 4.5, 4.7]}, "seebeck_mass_in_electron_masses": {"300 K": [6.3, 6.3, 6.4, 6.6], "600 K": [5.6, 5.6, 5.5, 5.3], "900 K": [4.4, 4.4, 4.4, 4.1]}, "highest_power_factor_over_relaxation_time_1e10_W_per_m_K2_s": {"300 K": 20, "600 K": 31, "900 K": 32}, "doping_at_that_power_factor_per_cm3": {"300 K": 1e+21, "600 K": 1e+21, "900 K": 1e+21}, "seebeck_coefficient_at_that_power_factor_microvolt_per_K": {"300 K": 159, "600 K": 211, "900 K": 230}, "gap_of_these_bands_eV": 5.2}, "ground_state": {"method": "r²SCAN", "program": "dft", "energy_above_hull_meV_per_atom": 0, "magnetic_order": "none"}, "notes_on_the_results": {"notes": ["The bands are r²SCAN's, corrected by a fit to HSE06's own levels at 38 k-points. Near the edges the fit misses a point that is left out of it by about 2 meV, on average.", "The bands have a gap of 5.20 eV, against a gap of 4.26 eV in r²SCAN with spin–orbit coupling.", "Within 0.3 eV of their top, the valence bands have maxima at the zone-boundary point k = (0, 0, 0.5) (one valley) and at the zone-boundary point k = (0, 0.5, 0.5) (one valley, 0.06 eV lower). Here k is in the reciprocal axes of the conventional cell. Valleys with a barrier of under 15 meV between them count as one.", "The values without an axis are for grains of all orientations side by side. It can conduct under 5% as well along b and along c as it does at best, so the coefficient there is of little use.", "The highest power factor is sought among the dopings of 10¹⁷ to 10²¹ per cm³ that give the coefficient the carriers' own sign, and leave the Fermi level within 0.5 eV of the gap. At 300, 600 and 900 K it is still rising at one of those limits."]}, "run_times": {"this_property": ["r²SCAN+SOC single point with band energies, 4 runs (14 atoms, 54 k-points): from 4 s (bands at 8 k-points) to 28 s (bands at 131 k-points) on 16 vCPUs (AMD EPYC), summing to 56 s.", "Gaussian-process model of a hybrid's correction to the bands, 3 runs: 1 s each on 4 vCPUs (AMD EPYC), summing to 3 s.", "HSE06+SOC single point with band energies, 2 runs (14 atoms, 3×3×3 k-mesh, light settings): 49 s (bands at 12 k-points) and 60 s (bands at 18 k-points) on 16 vCPUs (AMD EPYC).", "BoltzTraP2, band interpolation and Boltzmann transport (14 atoms, 7 bands, 171 irreducible k-points): 4 s on 4 vCPUs (AMD EPYC).", "BoltzTraP2, band interpolation and search for valleys (14 atoms, 7 bands, 171 irreducible k-points): 3 s on 4 vCPUs (AMD EPYC).", "Together these used 45 vCPU-minutes."]}}